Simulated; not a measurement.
{"formula": "SrNb6O16", "space_group": "Amm2", "property": "Seebeck coefficient against doping and temperature", "of": {"carriers": "holes"}, "method": {"name": "Boltzmann equation at a constant relaxation time, on HSE06's bands with spin–orbit coupling, as our own script fitted them to its levels and r²SCAN's", "program": "The DFT code and BoltzTraP2 26.3.1", "known_error": "In our only tests with gaps over 1 eV in r²SCAN, on three oxides and TiCoSb, whose gaps reach 2.2 eV, it fell short of all 14 measured coefficients, typically by a third. Our checks add no k-points between the lines that a note describes, so a value can occasionally be off by several times what they show, above all where many bands cross near an edge, as in a supercell."}, "notes": ["Each mass is that of one parabolic band with as many holes and the same conductivity or Seebeck coefficient.", "The values without an axis are for grains of all orientations side by side.", "While one sign of carrier conducts, the coefficient depends on how the relaxation time changes with energy, and not on its length. The second set of values has scattering in proportion to the density of states, which in doped crystals missed measurements by more, nearly always falling short, and sometimes had the wrong sign.", "Doping only moves the Fermi level in the static crystal's bands, which is crude at 10²¹ per cm³. Phonon drag and polarons are left out, and whether the crystal can be so doped or so heated isn't calculated.", "The remaining notes are on the crystal's structure and ground state.", "The gap in r²SCAN is typically 20 to 30% too narrow, by our tests."], "caution": "Some of these results are doubtful; see the notes after them.", "values": {"net_doping_per_cm3": [1e+18, 1e+19, 1e+20, 1e+21], "seebeck_coefficient_microvolt_per_K": {"300 K": [654, 455, 257, 67], "600 K": [718, 519, 321, 135], "900 K": [766, 567, 370, 181]}, "seebeck_coefficient_with_scattering_by_density_of_states_microvolt_per_K": {"300 K": [654, 456, 259, 63], "600 K": [703, 504, 305, 102], "900 K": [734, 535, 337, 139]}, "seebeck_coefficient_by_axis_microvolt_per_K": {"a": {"300 K": [661, 462, 264, 76], "600 K": [727, 529, 331, 144], "900 K": [774, 576, 378, 188]}, "b": {"300 K": [659, 461, 260, 40], "600 K": [693, 495, 295, 92], "900 K": [728, 530, 332, 139]}, "c": {"300 K": [613, 414, 214, 12], "600 K": [665, 467, 268, 87], "900 K": [716, 518, 320, 142]}}, "conductivity_over_relaxation_time_1e18_per_ohm_m_s": {"300 K": [0.01, 0.1, 1.0, 9.0], "600 K": [0.0093, 0.092, 0.92, 8.5], "900 K": [0.0086, 0.086, 0.86, 8.2]}, "conductivity_over_relaxation_time_by_axis_1e18_per_ohm_m_s": {"a": {"300 K": [0.022, 0.23, 2.2, 22], "600 K": [0.022, 0.22, 2.2, 22], "900 K": [0.021, 0.21, 2.1, 21]}, "b": {"300 K": [0.0034, 0.034, 0.35, 3.0], "600 K": [0.0029, 0.029, 0.29, 2.3], "900 K": [0.0024, 0.023, 0.23, 1.9]}, "c": {"300 K": [0.0044, 0.044, 0.41, 2.0], "600 K": [0.0028, 0.028, 0.26, 1.7], "900 K": [0.002, 0.02, 0.2, 1.5]}}, "fermi_level_below_the_valence_band_top_eV": {"300 K": [-0.14, -0.08, -0.02, 0.09], "600 K": [-0.33, -0.21, -0.08, 0.08], "900 K": [-0.53, -0.35, -0.17, 0.05]}, "conductivity_mass_in_electron_masses": {"300 K": [2.8, 2.8, 2.8, 3.1], "600 K": [3.0, 3.0, 3.1, 3.3], "900 K": [3.3, 3.3, 3.3, 3.5]}, "seebeck_mass_in_electron_masses": {"300 K": [3.5, 3.4, 3.3, 2.3], "600 K": [2.8, 2.8, 2.8, 2.6], "900 K": [2.7, 2.7, 2.7, 2.7]}, "highest_power_factor_over_relaxation_time_1e10_W_per_m_K2_s": {"300 K": 7.8, "600 K": 16, "900 K": 27}, "doping_at_that_power_factor_per_cm3": {"300 K": 3e+20, "600 K": 8e+20, "900 K": 1e+21}, "seebeck_coefficient_at_that_power_factor_microvolt_per_K": {"300 K": 177, "600 K": 154, "900 K": 181}, "gap_of_these_bands_eV": 3.13}, "structure": {"cell": {"a": 3.862, "b": 10.36, "c": 14.839}, "sites": [["Sr", "2a", 0, 0, -0.0004], ["Nb", "2b", 0.5, 0, 0.1915], ["Nb", "2b", 0.5, 0, 0.4052], ["Nb", "4e", 0.5, 0.1817, 0.8369], ["Nb", "4e", 0.5, 0.1869, 0.5837], ["O", "2a", 0, 0, 0.1748], ["O", "2a", 0, 0, 0.396], ["O", "2b", 0.5, 0, 0.5417], ["O", "2b", 0.5, 0, 0.8864], ["O", "4d", 0, 0.1716, 0.8601], ["O", "4d", 0, 0.1861, 0.5863], ["O", "4e", 0.5, 0.1242, 0.288], ["O", "4e", 0.5, 0.1277, 0.0845], ["O", "4e", 0.5, 0.1483, 0.7145], ["O", "4e", 0.5, 0.1926, 0.4452]], "relaxed_in": "r²SCAN", "starting_structure": "a calculated one from the Materials Project"}, "ground_state": {"method": "r²SCAN", "program": "dft", "energy_above_hull_meV_per_atom": 19, "magnetic_order": "none"}, "notes_on_the_results": {"notes": ["The bands are r²SCAN's, corrected by a fit to HSE06's own levels at 39 k-points. Near the edges the fit misses a point that is left out of it by about 6 meV, on average.", "The bands have a gap of 3.13 eV, against a gap of 2.19 eV in r²SCAN with spin–orbit coupling.", "Within 0.3 eV of their top, the valence bands have maxima at the zone-boundary point k = (0.5, 0, 1) (one valley), at a point near k = (0.5, 0, 0.29) (2 valleys, 0.17 eV lower), at the zone-boundary point k = (0.5, 0.5, 0.5) (one valley, 0.17 eV lower) and at the zone-boundary point k = (0.5, 0, 0) (one valley, 0.24 eV lower). Here k is in the reciprocal axes of the conventional cell. Valleys with a barrier of under 15 meV between them count as one. Where two bands cross, the interpolation can make the crossing look like a valley.", "The sums count the calculated bands' states within 1.2 eV of the band edges, with BoltzTraP2's limit on the Fermi function's argument (fd._FD_XMAX) set to 60. For the second set, our script finds the mean squared velocity at each energy in bins of 0.005 meV, on up to eight randomly shifted k-meshes.", "BoltzTraP2 interpolated the bands from 955 k-points that symmetry leaves distinct, and misses further points near the edges by about 1 meV. The crystal's lattice planes lie up to 8.5 Å apart, so each k-point near a band edge was put on a line of 16 across the zone, at right angles to those planes. As a check, the sums were repeated with lines of half as many, with other random shifts. That changes the given tables of Seebeck coefficients and conductivities by 5% or less, with a coefficient's size taken as at least 86 μV/K and at most 500.", "The highest power factor is sought among the dopings of 10¹⁷ to 10²¹ per cm³ that give the coefficient the carriers' own sign, and leave the Fermi level within 0.5 eV of the gap. At 900 K it is still rising at one of those limits."]}, "run_times": {"this_property": ["r²SCAN+SOC single point with band energies, 16 runs (23 atoms, 40 k-points): from 27 s (bands at 10 k-points) to 4.0 min (bands at 75 k-points) on 16 vCPUs, summing to 31 min.", "Gaussian-process model of a hybrid's correction to the bands, 3 runs: 2 s each on 4 vCPUs (AMD EPYC), summing to 6 s.", "HSE06+SOC single point with band energies, 4 runs (23 atoms, 20 k-points, light settings): from 2.3 min (bands at 6 k-points) to 3.2 min (bands at 9 k-points) on 32 vCPUs (AMD EPYC), summing to 11 min.", "BoltzTraP2, band interpolation and Boltzmann transport, 2 runs (23 atoms, 36 bands): 39 s (445 irreducible k-points) and 51 s (955 irreducible k-points) on 4 vCPUs (AMD EPYC).", "BoltzTraP2, band interpolation and search for valleys (23 atoms, 36 bands, 287 irreducible k-points): 4 s on 4 vCPUs (AMD EPYC).", "Together these used 14 vCPU-hours."]}}